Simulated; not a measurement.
{"formula": "Nb3Rh3Ir2", "space_group": "Pmmm", "property": "optical response and colour of a metal", "method": {"name": "r²SCAN", "program": "dft", "known_error": "In our tests on 21 metals, its reflectance near 633 nm missed the measured one by 4 percentage points in the median, but by 19 to 28 in copper, TiN and AuAl₂, and in an earlier test by 38 in VN."}, "notes": ["The spectrum is that of independent particles, without local fields or spin–orbit coupling. The free electrons' damping isn't calculated, but taken as 0.1 eV. The transitions between bands are smeared by 0.1 eV, and their lifetimes, which would smooth peaks and dips, are left out.", "A reflectance is a flat surface's at normal incidence, and the colour is that of its mirror reflection in daylight. They and ε are means over polarisations. The film is free-standing and has that mean ε, and the sunlight is AM1.5G. The sphere is far smaller than the wavelength, and a value for a range is a mean over photon energy.", "The lowest plasmon is taken as the first energy at which ε₁ rises through zero with an ε₂ under 2, or under 5 if that zero is sharp. The strongest peak of energy loss can lie far higher. Over 8 eV ε₁ often grazes zero, so the plasmon can be many eV wide, and another zero could have counted. Its energy hasn't been tested against measurement."], "structure": {"cell": {"a": 3.864, "b": 3.903, "c": 8.064}, "sites": [["Nb", "1a", 0, 0, 0], ["Nb", "2r", 0, 0.5, 0.2642], ["Rh", "1c", 0, 0, 0.5], ["Rh", "1f", 0.5, 0.5, 0], ["Rh", "1h", 0.5, 0.5, 0.5], ["Ir", "2s", 0.5, 0, 0.2548]], "relaxed_in": "r²SCAN", "starting_structure": "a calculated one from the Alexandria database"}, "values": {"unscreened_plasma_energy_of_free_electrons_eV": 4.93, "least_unscreened_plasma_energy_over_polarisations_eV": 4.04, "polarisation_of_plasmon_and_onset": "along b", "lowest_plasmon_eV": 12.62, "interband_onset_eV": null, "reflectance_percent": {"450 nm": 63, "550 nm": 62, "633 nm": 62, "650 nm": 62}, "permittivity_at_633_nm": {"ε1": 2.6, "ε2": 38}, "interband_ε2": {"0.5 eV": 56, "0.75 eV": 52, "1 eV": 41, "1.25 eV": 44, "1.5 eV": 48, "2 eV": 37, "3 eV": 29, "5 eV": 12}, "colour_CIELAB": {"L*": 83, "a*": 0, "b*": -1, "C*": 1}, "sunlight_absorbed_by_an_opaque_piece_percent": 36, "daylight_through_a_10_nm_film_percent": 11, "width_of_hyperbolic_range_eV": 0.0, "absorption_of_a_small_sphere_in_water_um2_per_um3": {"400 to 700 nm": 7.7, "700 to 1350 nm": 3.0}, "mean_interband_ε2_from_800_to_2500_nm": 47}, "ground_state": {"method": "r²SCAN", "program": "dft", "energy_above_hull_meV_per_atom": 28, "magnetic_order": "none"}, "notes_on_the_results": {"notes": ["The free electrons' plasma energy is 4.93 eV (5.2 along a, 5.5 along b and 4.0 along c). The plasmon is given for light polarised along b, where the crystal conducts best. That polarisation's ε₁ first rises through zero at 1.05 eV, but with an ε₂ of 38 that is too damped to count as a plasmon. The lowest zero that is sharp, or has little loss, is the plasmon at 12.62 eV.", "For light polarised along b, the ε₂ of the transitions between bands is already over 1 at 0.3 eV, the lowest energy that is looked at, so no onset is given. A clear window, in which it stays under 1 just above the plasmon, is looked for only where the plasmon lies under 5 eV.", "At 633 nm, by axis, ε is 4.5 + 29i along a, 5.3 + 38i along b and −2.0 + 46i along c. Depending on the polarisation, it reflects 58% along a, 62% along b and 67% along c, a contrast of 9 points.", "The absorption of a small sphere of it in water has no strong, clear peak between 0.5 and 5 eV, but rises to 37 μm² per μm³ by 5 eV. The sphere's plasmon needs ε₁ near −3.5 and a small ε₂.", "From 1.70 eV to 3.01 eV, ε₁ is negative for one polarisation and positive for another, and that is the widest of several such stretches. But to count as hyperbolic it has to be larger in size than ε₂ in both, and no such range is 0.05 eV wide. Within that stretch it comes nearest at 2.64 eV, where ε is 7.2 + 29i along a, −3.5 + 36i along b and −9.1 + 33i along c."]}, "run_times": {"this_property": ["r²SCAN single point with independent-particle optics (8 atoms, 486 k-points, 142 bands, k·p interpolation between the k-points): 2.1 min on 4 vCPUs (AMD EPYC)."]}}